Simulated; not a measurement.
{"formula": "Mn2Ru", "space_group": "Fd-3m", "property": "electric field gradients and quadrupole couplings", "method": {"name": "r²SCAN", "program": "dft", "known_error": "In our tests on 74 crystals, none a known magnet or with a U, 83 quadrupole couplings lay typically 10% from the measured ones, but small ones can be far off, and in four salts with nearly degenerate d orbitals Fe's Mössbauer splittings were mostly 1.6 to 3 times too large."}, "notes": ["The gradients are for atoms at rest. Vzz is the tensor's principal value of largest size. A coupling is the size of eQVzz/h, for the isotope's tabulated quadrupole moment Q (Stone, IAEA, INDC(NDS)-0833, 2021).", "The gradients are those of the magnetic state, whose order, uneven filling of the orbitals or slight distortion can give a site a gradient or an asymmetry that the structure's symmetry forbids. Where it makes a site's atoms differ, the largest is given. An NQR line leaves out the hyperfine field of that order, which would split it.", "The remaining notes are on the crystal's structure and ground state.", "r²SCAN can give a metal moments that are too large, or that the real one lacks, and can choose the wrong order.", "r²SCAN's large moments on Mn made several metals' volumes over 5% too large in our tests."], "caution": "Some of these results are doubtful; see the notes after them.", "structure": {"origin_choice": 2, "cell": {"a": 6.821}, "sites": [["Mn", "16c", 0, 0, 0], ["Ru", "8b", 0.375, 0.375, 0.375]], "relaxed_in": "r²SCAN", "starting_structure": "a calculated one from the Open Quantum Materials Database"}, "values": {"sites": {"Mn": {"Vzz_1e21_V_per_m2": -0.9, "asymmetry": 0.84, "Vzz_axis": "at 30° to its shortest bond (to Mn)", "isotope": "55Mn", "quadrupole_coupling_size_MHz": 7.15, "highest_NQR_line_MHz": 1.94}, "Ru": {"Vzz_1e21_V_per_m2": -1.45, "asymmetry": 0.48, "isotope": "101Ru", "quadrupole_coupling_size_MHz": 16.2, "highest_NQR_line_MHz": 4.66}}}, "ground_state": {"method": "r²SCAN", "program": "dft", "energy_above_hull_meV_per_atom": 294, "magnetic_order": "antiferromagnetic"}, "notes_on_the_results": {"notes": ["By Löwdin's projections, Mn's d orbitals hold 5.69 electrons, and dxy + dx²−y² − (dxz + dyz)/2 − dz² is −0.06, with z along the axis of Vzz. These counts move charge from anions to cations, so they compare only between sites with like neighbours, and to about 0.03 electron. A positive imbalance makes Vzz more positive, but uneven p orbitals, which aren't counted, often outweigh it.", "At Ru, a coarser mesh of k-points may change the gradient by up to a quarter, or by 0.04 × 10²¹ V/m² where it is small.", "Where the asymmetry is near 1, Vzz's sign and axis say little.", "The remaining notes are on the crystal's structure and ground state.", "Another structure of this formula, one from OQMD in space group P6_3/mmc, lies 72 meV per atom below the crystal.", "In its magnetic order, a distortion strains the crystal by up to 0.6% and shifts atoms by up to 0.06 Å, which is averaged out in the structure that is given."]}, "run_times": {"this_property": ["r²SCAN single point with electric field gradients, 2 runs (12 atoms, spin-polarised): 18 s (500 k-points) and 42 s (1,210 k-points) on 16 vCPUs (AMD EPYC).", "r²SCAN single point (12 atoms, 500 k-points, spin-polarised): 25 s on 16 vCPUs (AMD EPYC).", "Together these used 23 vCPU-minutes."]}}